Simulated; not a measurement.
{"series": "A radical breaks one of a surface atom's bonds (the etchant: H; the surface: α-cristobalite SiO₂(101) with 4.9 F per nm²; the site: 1; the bond: to *O (a back bond); the atom's end groups: F; the atom's bonds to the solid: 3)", "what_changes": "the atom that the radical attacks", "about": "These values are gathered from the members' own records, and the series may have further members that aren't given here. A pair of members is compared in the methods that have both. The methods disagree on it if two put it in opposite orders, each by more than any stated margin, and it's otherwise too close to tell if one is within that margin. Signs are counted likewise. A percentage is null where the mean size is within the margin. Agreement between methods doesn't show that they're right.", "quantities": [{"quantity": "the barrier from the lowest earlier minimum on the surface to the saddle, in eV", "methods_and_checks": ["Plane-wave PAW DFT on slabs in VASP 6.6.1, with no zero-point terms. A learned potential proposed the structures, r²SCAN+rVV10 converged them, and any other method is a single point on those. For five abstractions of H from silanes and germane by H or Br atoms in the gas, whose measured activation energies are 0.03 to 0.22 eV, r²SCAN+rVV10 and HSE06-D3(BJ) gave no barrier, and CCSD(T) on r²SCAN+rVV10's paths was 67% too low, so all missed our mark. The highest step of one atom's removal didn't predict the measured activation energies of eight whole etches of Si and SiO₂, and missed our mark. Three of those, all by halogens or their atoms, had a stage for which no path to a stable product was found, and the other five were off by 0.8 eV on average (about 80%). These checks, and any counts of repeated searches, are from calculations in our DFT code, another code. The quickest 26 of 28 steps that were searched afresh in both codes had the same sort of outcome, though in one a search found only a part of the path. Their r²SCAN+rVV10 barriers and other energies differed by a mean 0.018 eV (under 2%), and by at most 0.05 eV but for two reaction energies (0.13 and 0.28 eV), whose searches probably found different products. The other 2 weren't compared. RPBE has no dispersion term, so can put a state that dispersion binds, as it does a large adsorbed molecule, far too high. The methods' agreement is therefore also counted without it. A value “on a cluster” is a hybrid's on the slab, corrected to the named method on a cluster that is cut from it, and so isn't independent of that hybrid's."], "members": [{"member": "its neighbour", "note": "Its own record lists a doubt.", "r²SCAN+rVV10": 1.65, "CCSD(T) on a cluster": 2.01, "HSE06-D3(BJ)": 1.75, "rev-vdW-DF2": 1.44, "RPBE": 1.49, "ωB97M-V on a cluster": 1.89}, {"member": "the reacting one", "note": "Its own record lists a doubt. Its saddle is very loose, or another motion's.", "r²SCAN+rVV10": 1.86, "CCSD(T) on a cluster": 2.05, "HSE06-D3(BJ)": 1.93, "rev-vdW-DF2": 1.7, "RPBE": 1.56, "ωB97M-V on a cluster": 1.91}], "agreement": {"margin": 0.03, "all methods but CCSD(T) on a cluster and RPBE and ωB97M-V on a cluster": {"on_each_member's_sign": {"agree": 2, "disagree": 0}, "on_each_pair's_order": {"agree": 1, "disagree": 0}}, "all methods": {"on_each_member's_sign": {"agree": 2, "disagree": 0}, "on_each_pair's_order": {"agree": 0, "disagree": 0, "too_close_to_tell": 1}}, "HSE06-D3(BJ) against r²SCAN+rVV10": {"on_each_member's_sign": {"agree": 2, "disagree": 0}, "on_each_pair's_order": {"agree": 1, "disagree": 0}, "mean_difference": 0.085, "mean_absolute_difference_as_percent_of_the_mean_size": 4.8, "mean_absolute_difference_in_changes_between_members_as_percent_of_their_mean_size": 14.3}, "rev-vdW-DF2 against r²SCAN+rVV10": {"on_each_member's_sign": {"agree": 2, "disagree": 0}, "on_each_pair's_order": {"agree": 1, "disagree": 0}, "mean_difference": -0.185, "mean_absolute_difference_as_percent_of_the_mean_size": 10.5, "mean_absolute_difference_in_changes_between_members_as_percent_of_their_mean_size": 23.8}, "CCSD(T) on a cluster against r²SCAN+rVV10": {"on_each_member's_sign": {"agree": 2, "disagree": 0}, "on_each_pair's_order": {"agree": 1, "disagree": 0}, "mean_difference": 0.275, "mean_absolute_difference_as_percent_of_the_mean_size": 15.7, "mean_absolute_difference_in_changes_between_members_as_percent_of_their_mean_size": 81.0}, "RPBE against r²SCAN+rVV10": {"on_each_member's_sign": {"agree": 2, "disagree": 0}, "on_each_pair's_order": {"agree": 1, "disagree": 0}, "mean_difference": -0.23, "mean_absolute_difference_as_percent_of_the_mean_size": 13.1, "mean_absolute_difference_in_changes_between_members_as_percent_of_their_mean_size": 66.7}, "ωB97M-V on a cluster against r²SCAN+rVV10": {"on_each_member's_sign": {"agree": 2, "disagree": 0}, "on_each_pair's_order": {"agree": 0, "disagree": 0, "too_close_to_tell": 1}, "mean_difference": 0.145, "mean_absolute_difference_as_percent_of_the_mean_size": 8.3, "mean_absolute_difference_in_changes_between_members_as_percent_of_their_mean_size": 90.5}}}, {"quantity": "the largest rise on the whole way from the reactants to the products, any desorption included, in eV", "methods_and_checks": ["Plane-wave PAW DFT on slabs in VASP 6.6.1, with no zero-point terms. A learned potential proposed the structures, r²SCAN+rVV10 converged them, and any other method is a single point on those. For five abstractions of H from silanes and germane by H or Br atoms in the gas, whose measured activation energies are 0.03 to 0.22 eV, r²SCAN+rVV10 and HSE06-D3(BJ) gave no barrier, and CCSD(T) on r²SCAN+rVV10's paths was 67% too low, so all missed our mark. The highest step of one atom's removal didn't predict the measured activation energies of eight whole etches of Si and SiO₂, and missed our mark. Three of those, all by halogens or their atoms, had a stage for which no path to a stable product was found, and the other five were off by 0.8 eV on average (about 80%). These checks, and any counts of repeated searches, are from calculations in our DFT code, another code. The quickest 26 of 28 steps that were searched afresh in both codes had the same sort of outcome, though in one a search found only a part of the path. Their r²SCAN+rVV10 barriers and other energies differed by a mean 0.018 eV (under 2%), and by at most 0.05 eV but for two reaction energies (0.13 and 0.28 eV), whose searches probably found different products. The other 2 weren't compared. RPBE has no dispersion term, so can put a state that dispersion binds, as it does a large adsorbed molecule, far too high. The methods' agreement is therefore also counted without it. A value “on a cluster” is a hybrid's on the slab, corrected to the named method on a cluster that is cut from it, and so isn't independent of that hybrid's."], "members": [{"member": "its neighbour", "note": "Its own record lists a doubt.", "r²SCAN+rVV10": 1.65, "CCSD(T) on a cluster": 2.01, "HSE06-D3(BJ)": 1.75, "rev-vdW-DF2": 1.44, "RPBE": 1.57, "ωB97M-V on a cluster": 1.9}, {"member": "the reacting one", "note": "Its own record lists a doubt. Its saddle is very loose, or another motion's.", "r²SCAN+rVV10": 1.86, "CCSD(T) on a cluster": 2.05, "HSE06-D3(BJ)": 1.93, "rev-vdW-DF2": 1.7, "RPBE": 1.64, "ωB97M-V on a cluster": 1.91}], "agreement": {"margin": 0.03, "all methods but CCSD(T) on a cluster and RPBE and ωB97M-V on a cluster": {"on_each_member's_sign": {"agree": 2, "disagree": 0}, "on_each_pair's_order": {"agree": 1, "disagree": 0}}, "all methods": {"on_each_member's_sign": {"agree": 2, "disagree": 0}, "on_each_pair's_order": {"agree": 0, "disagree": 0, "too_close_to_tell": 1}}, "HSE06-D3(BJ) against r²SCAN+rVV10": {"on_each_member's_sign": {"agree": 2, "disagree": 0}, "on_each_pair's_order": {"agree": 1, "disagree": 0}, "mean_difference": 0.085, "mean_absolute_difference_as_percent_of_the_mean_size": 4.8, "mean_absolute_difference_in_changes_between_members_as_percent_of_their_mean_size": 14.3}, "rev-vdW-DF2 against r²SCAN+rVV10": {"on_each_member's_sign": {"agree": 2, "disagree": 0}, "on_each_pair's_order": {"agree": 1, "disagree": 0}, "mean_difference": -0.185, "mean_absolute_difference_as_percent_of_the_mean_size": 10.5, "mean_absolute_difference_in_changes_between_members_as_percent_of_their_mean_size": 23.8}, "CCSD(T) on a cluster against r²SCAN+rVV10": {"on_each_member's_sign": {"agree": 2, "disagree": 0}, "on_each_pair's_order": {"agree": 1, "disagree": 0}, "mean_difference": 0.275, "mean_absolute_difference_as_percent_of_the_mean_size": 15.7, "mean_absolute_difference_in_changes_between_members_as_percent_of_their_mean_size": 81.0}, "RPBE against r²SCAN+rVV10": {"on_each_member's_sign": {"agree": 2, "disagree": 0}, "on_each_pair's_order": {"agree": 1, "disagree": 0}, "mean_difference": -0.15, "mean_absolute_difference_as_percent_of_the_mean_size": 8.5, "mean_absolute_difference_in_changes_between_members_as_percent_of_their_mean_size": 66.7}, "ωB97M-V on a cluster against r²SCAN+rVV10": {"on_each_member's_sign": {"agree": 2, "disagree": 0}, "on_each_pair's_order": {"agree": 0, "disagree": 0, "too_close_to_tell": 1}, "mean_difference": 0.15, "mean_absolute_difference_as_percent_of_the_mean_size": 8.5, "mean_absolute_difference_in_changes_between_members_as_percent_of_their_mean_size": 95.2}}}, {"quantity": "the saddle's energy from the gas, in eV", "methods_and_checks": ["Plane-wave PAW DFT on slabs in VASP 6.6.1, with no zero-point terms. A learned potential proposed the structures, r²SCAN+rVV10 converged them, and any other method is a single point on those. For five abstractions of H from silanes and germane by H or Br atoms in the gas, whose measured activation energies are 0.03 to 0.22 eV, r²SCAN+rVV10 and HSE06-D3(BJ) gave no barrier, and CCSD(T) on r²SCAN+rVV10's paths was 67% too low, so all missed our mark. The highest step of one atom's removal didn't predict the measured activation energies of eight whole etches of Si and SiO₂, and missed our mark. Three of those, all by halogens or their atoms, had a stage for which no path to a stable product was found, and the other five were off by 0.8 eV on average (about 80%). These checks, and any counts of repeated searches, are from calculations in our DFT code, another code. The quickest 26 of 28 steps that were searched afresh in both codes had the same sort of outcome, though in one a search found only a part of the path. Their r²SCAN+rVV10 barriers and other energies differed by a mean 0.018 eV (under 2%), and by at most 0.05 eV but for two reaction energies (0.13 and 0.28 eV), whose searches probably found different products. The other 2 weren't compared. RPBE has no dispersion term, so can put a state that dispersion binds, as it does a large adsorbed molecule, far too high. The methods' agreement is therefore also counted without it. A value “on a cluster” is a hybrid's on the slab, corrected to the named method on a cluster that is cut from it, and so isn't independent of that hybrid's."], "members": [{"member": "its neighbour", "note": "Its own record lists a doubt.", "r²SCAN+rVV10": 1.57, "CCSD(T) on a cluster": 1.99, "HSE06-D3(BJ)": 1.72, "rev-vdW-DF2": 1.37, "RPBE": 1.57, "ωB97M-V on a cluster": 1.9}, {"member": "the reacting one", "note": "Its own record lists a doubt. Its saddle is very loose, or another motion's.", "r²SCAN+rVV10": 1.78, "CCSD(T) on a cluster": 2.03, "HSE06-D3(BJ)": 1.89, "rev-vdW-DF2": 1.63, "RPBE": 1.64, "ωB97M-V on a cluster": 1.91}], "agreement": {"margin": 0.03, "all methods but CCSD(T) on a cluster and RPBE and ωB97M-V on a cluster": {"on_each_member's_sign": {"agree": 2, "disagree": 0}, "on_each_pair's_order": {"agree": 1, "disagree": 0}}, "all methods": {"on_each_member's_sign": {"agree": 2, "disagree": 0}, "on_each_pair's_order": {"agree": 0, "disagree": 0, "too_close_to_tell": 1}}, "HSE06-D3(BJ) against r²SCAN+rVV10": {"on_each_member's_sign": {"agree": 2, "disagree": 0}, "on_each_pair's_order": {"agree": 1, "disagree": 0}, "mean_difference": 0.13, "mean_absolute_difference_as_percent_of_the_mean_size": 7.8, "mean_absolute_difference_in_changes_between_members_as_percent_of_their_mean_size": 19.0}, "rev-vdW-DF2 against r²SCAN+rVV10": {"on_each_member's_sign": {"agree": 2, "disagree": 0}, "on_each_pair's_order": {"agree": 1, "disagree": 0}, "mean_difference": -0.175, "mean_absolute_difference_as_percent_of_the_mean_size": 10.4, "mean_absolute_difference_in_changes_between_members_as_percent_of_their_mean_size": 23.8}, "CCSD(T) on a cluster against r²SCAN+rVV10": {"on_each_member's_sign": {"agree": 2, "disagree": 0}, "on_each_pair's_order": {"agree": 1, "disagree": 0}, "mean_difference": 0.335, "mean_absolute_difference_as_percent_of_the_mean_size": 20.0, "mean_absolute_difference_in_changes_between_members_as_percent_of_their_mean_size": 81.0}, "RPBE against r²SCAN+rVV10": {"on_each_member's_sign": {"agree": 2, "disagree": 0}, "on_each_pair's_order": {"agree": 1, "disagree": 0}, "mean_difference": -0.07, "mean_absolute_difference_as_percent_of_the_mean_size": 4.2, "mean_absolute_difference_in_changes_between_members_as_percent_of_their_mean_size": 66.7}, "ωB97M-V on a cluster against r²SCAN+rVV10": {"on_each_member's_sign": {"agree": 2, "disagree": 0}, "on_each_pair's_order": {"agree": 0, "disagree": 0, "too_close_to_tell": 1}, "mean_difference": 0.23, "mean_absolute_difference_as_percent_of_the_mean_size": 13.7, "mean_absolute_difference_in_changes_between_members_as_percent_of_their_mean_size": 95.2}}}, {"quantity": "the adsorption energy, in eV", "methods_and_checks": ["Plane-wave PAW DFT on slabs in VASP 6.6.1, with no zero-point terms. A learned potential proposed the structures, r²SCAN+rVV10 converged them, and any other method is a single point on those. For five abstractions of H from silanes and germane by H or Br atoms in the gas, whose measured activation energies are 0.03 to 0.22 eV, r²SCAN+rVV10 and HSE06-D3(BJ) gave no barrier, and CCSD(T) on r²SCAN+rVV10's paths was 67% too low, so all missed our mark. The highest step of one atom's removal didn't predict the measured activation energies of eight whole etches of Si and SiO₂, and missed our mark. Three of those, all by halogens or their atoms, had a stage for which no path to a stable product was found, and the other five were off by 0.8 eV on average (about 80%). These checks, and any counts of repeated searches, are from calculations in our DFT code, another code. The quickest 26 of 28 steps that were searched afresh in both codes had the same sort of outcome, though in one a search found only a part of the path. Their r²SCAN+rVV10 barriers and other energies differed by a mean 0.018 eV (under 2%), and by at most 0.05 eV but for two reaction energies (0.13 and 0.28 eV), whose searches probably found different products. The other 2 weren't compared. RPBE has no dispersion term, so can put a state that dispersion binds, as it does a large adsorbed molecule, far too high. The methods' agreement is therefore also counted without it. A value “on a cluster” is a hybrid's on the slab, corrected to the named method on a cluster that is cut from it, and so isn't independent of that hybrid's."], "members": [{"member": "its neighbour", "note": "Its own record lists a doubt.", "r²SCAN+rVV10": -0.08, "CCSD(T) on a cluster": -0.02, "HSE06-D3(BJ)": -0.03, "rev-vdW-DF2": -0.07, "RPBE": 0.08, "ωB97M-V on a cluster": 0.0}, {"member": "the reacting one", "note": "Its own record lists a doubt.", "r²SCAN+rVV10": -0.08, "CCSD(T) on a cluster": -0.03, "HSE06-D3(BJ)": -0.04, "rev-vdW-DF2": -0.07, "RPBE": 0.08, "ωB97M-V on a cluster": 0.0}], "agreement": {"margin": 0.03, "all methods but CCSD(T) on a cluster and RPBE and ωB97M-V on a cluster": {"on_each_member's_sign": {"agree": 1, "disagree": 0, "too_close_to_tell": 1}, "on_each_pair's_order": {"agree": 0, "disagree": 0, "too_close_to_tell": 1}}, "all methods": {"on_each_member's_sign": {"agree": 0, "disagree": 2}, "on_each_pair's_order": {"agree": 0, "disagree": 0, "too_close_to_tell": 1}}, "HSE06-D3(BJ) against r²SCAN+rVV10": {"on_each_member's_sign": {"agree": 1, "disagree": 0, "too_close_to_tell": 1}, "on_each_pair's_order": {"agree": 0, "disagree": 0, "too_close_to_tell": 1}, "mean_difference": 0.045, "mean_absolute_difference_as_percent_of_the_mean_size": 56.2, "mean_absolute_difference_in_changes_between_members_as_percent_of_their_mean_size": null}, "rev-vdW-DF2 against r²SCAN+rVV10": {"on_each_member's_sign": {"agree": 2, "disagree": 0}, "on_each_pair's_order": {"agree": 0, "disagree": 0, "too_close_to_tell": 1}, "mean_difference": 0.01, "mean_absolute_difference_as_percent_of_the_mean_size": 12.5, "mean_absolute_difference_in_changes_between_members_as_percent_of_their_mean_size": null}, "CCSD(T) on a cluster against r²SCAN+rVV10": {"on_each_member's_sign": {"agree": 0, "disagree": 0, "too_close_to_tell": 2}, "on_each_pair's_order": {"agree": 0, "disagree": 0, "too_close_to_tell": 1}, "mean_difference": 0.055, "mean_absolute_difference_as_percent_of_the_mean_size": 68.8, "mean_absolute_difference_in_changes_between_members_as_percent_of_their_mean_size": null}, "RPBE against r²SCAN+rVV10": {"on_each_member's_sign": {"agree": 0, "disagree": 2}, "on_each_pair's_order": {"agree": 0, "disagree": 0, "too_close_to_tell": 1}, "mean_difference": 0.16, "mean_absolute_difference_as_percent_of_the_mean_size": 200.0, "mean_absolute_difference_in_changes_between_members_as_percent_of_their_mean_size": null}, "ωB97M-V on a cluster against r²SCAN+rVV10": {"on_each_member's_sign": {"agree": 0, "disagree": 0, "too_close_to_tell": 2}, "on_each_pair's_order": {"agree": 0, "disagree": 0, "too_close_to_tell": 1}, "mean_difference": 0.08, "mean_absolute_difference_as_percent_of_the_mean_size": 100.0, "mean_absolute_difference_in_changes_between_members_as_percent_of_their_mean_size": null}}}, {"quantity": "the reaction energy, in eV", "methods_and_checks": ["Plane-wave PAW DFT on slabs in VASP 6.6.1, with no zero-point terms. A learned potential proposed the structures, r²SCAN+rVV10 converged them, and any other method is a single point on those. For five abstractions of H from silanes and germane by H or Br atoms in the gas, whose measured activation energies are 0.03 to 0.22 eV, r²SCAN+rVV10 and HSE06-D3(BJ) gave no barrier, and CCSD(T) on r²SCAN+rVV10's paths was 67% too low, so all missed our mark. The highest step of one atom's removal didn't predict the measured activation energies of eight whole etches of Si and SiO₂, and missed our mark. Three of those, all by halogens or their atoms, had a stage for which no path to a stable product was found, and the other five were off by 0.8 eV on average (about 80%). These checks, and any counts of repeated searches, are from calculations in our DFT code, another code. The quickest 26 of 28 steps that were searched afresh in both codes had the same sort of outcome, though in one a search found only a part of the path. Their r²SCAN+rVV10 barriers and other energies differed by a mean 0.018 eV (under 2%), and by at most 0.05 eV but for two reaction energies (0.13 and 0.28 eV), whose searches probably found different products. The other 2 weren't compared. RPBE has no dispersion term, so can put a state that dispersion binds, as it does a large adsorbed molecule, far too high. The methods' agreement is therefore also counted without it. A value “on a cluster” is a hybrid's on the slab, corrected to the named method on a cluster that is cut from it, and so isn't independent of that hybrid's."], "members": [{"member": "its neighbour", "note": "Its own record lists a doubt. It's to the lowest product found, which is at another bond or site than the path. The path's own is +0.97 eV in r²SCAN+rVV10.", "r²SCAN+rVV10": 0.7, "HSE06-D3(BJ)": 0.75, "rev-vdW-DF2": 0.48, "RPBE": 0.62}, {"member": "the reacting one", "note": "Its own record lists a doubt.", "r²SCAN+rVV10": 1.72, "CCSD(T) on a cluster": 2.01, "HSE06-D3(BJ)": 1.88, "rev-vdW-DF2": 1.57, "RPBE": 1.61, "ωB97M-V on a cluster": 1.9}], "agreement": {"margin": 0.03, "all methods but RPBE and CCSD(T) on a cluster and ωB97M-V on a cluster": {"on_each_member's_sign": {"agree": 2, "disagree": 0}, "on_each_pair's_order": {"agree": 1, "disagree": 0}}, "all methods": {"on_each_member's_sign": {"agree": 2, "disagree": 0}, "on_each_pair's_order": {"agree": 1, "disagree": 0}}, "HSE06-D3(BJ) against r²SCAN+rVV10": {"on_each_member's_sign": {"agree": 2, "disagree": 0}, "on_each_pair's_order": {"agree": 1, "disagree": 0}, "mean_difference": 0.105, "mean_absolute_difference_as_percent_of_the_mean_size": 8.7, "mean_absolute_difference_in_changes_between_members_as_percent_of_their_mean_size": 10.8}, "rev-vdW-DF2 against r²SCAN+rVV10": {"on_each_member's_sign": {"agree": 2, "disagree": 0}, "on_each_pair's_order": {"agree": 1, "disagree": 0}, "mean_difference": -0.185, "mean_absolute_difference_as_percent_of_the_mean_size": 15.3, "mean_absolute_difference_in_changes_between_members_as_percent_of_their_mean_size": 6.9}, "RPBE against r²SCAN+rVV10": {"on_each_member's_sign": {"agree": 2, "disagree": 0}, "on_each_pair's_order": {"agree": 1, "disagree": 0}, "mean_difference": -0.095, "mean_absolute_difference_as_percent_of_the_mean_size": 7.9, "mean_absolute_difference_in_changes_between_members_as_percent_of_their_mean_size": 2.9}}}]}